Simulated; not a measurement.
{"formula": "TlAg5Te4", "space_group": "Immm", "property": "orbital make-up of the electronic states", "method": {"name": "r²SCAN+rVV10, with Löwdin's projections of the states", "program": "our DFT code", "known_error": "In our tests on 61 crystals, our DFT code and VASP agreed within 0.05 eV on a centre and 1 point on a share nine times in ten, but another choice of orbitals often changes a share by 10 to 60% of itself, and typically moves a centre by 0.1 eV, or by 0.3 for an early metal's d and 0.7 for a metal's p."}, "notes": ["Our DFT code projects the states on free atoms' orbitals, made orthogonal by Löwdin's method, and our own script averages over energy, so counts and shares are approximate.", "A shell's centre is the mean energy of the middle 80% of its filled states, over all its element's atoms, and its marks are the means around their 10% and 90% points. Its count includes its share of the bonds, so a formally empty shell has one too.", "Energies are from the Fermi level, and states are counted down to −12 eV, or −17 for Tl 6s, Tl 6p, Te 5s and Te 5p. A shell may have gaps between its marks, so its centre is a mean and needn't be a level. Weight in a distant band can pull a mark far out, and the centre too.", "Densities of states are of both spins, and are converged to about 5%, except beside narrow peaks and in dips. Those at the Fermi level are averaged over about 0.1 eV, so beside a steep edge they take in its tail.", "The rest of the states lies in shells that aren't named, such as most elements' outer s, or in no orbital, as between the atoms. Most metals' empty p shells aren't projected on, so their neighbours' counts and shares take in part of that weight.", "These states are calculated without spin–orbit coupling, which would split Te 5p and Tl 6p."], "values": {"filled_shells": {"Tl 6s": {"electrons_per_atom": 1.8, "centre_eV": -5.22, "lower_mark_eV": -7.4, "upper_mark_eV": -1.4}, "Tl 6p": {"electrons_per_atom": 1.4, "centre_eV": null, "lower_mark_eV": null, "upper_mark_eV": -0.8}, "Ag 4d": {"electrons_per_atom": 9.9, "centre_eV": -4.27, "lower_mark_eV": -5.2, "upper_mark_eV": -3.0}, "Te 5s": {"electrons_per_atom": 1.8, "centre_eV": -11.43, "lower_mark_eV": -12.1, "upper_mark_eV": -7.3}, "Te 5p": {"electrons_per_atom": 4.6, "centre_eV": -2.79, "lower_mark_eV": -5.5, "upper_mark_eV": -0.6}}, "states_at_the_fermi_level_per_eV_per_atom": 0.34, "mean_states_per_eV_per_atom_in_ranges_from_the_fermi_level": {"−1.5 to 0 eV": 0.56, "−0.3 to 0 eV": 0.45, "0 to 0.3 eV": 0.31, "0 to 1.5 eV": 0.14}, "shares_at_the_fermi_level_percent": {"Te 5p": 67, "Ag 4d": 16, "Tl 6p": 6, "Tl 6s": 5, "Te 5s": 2, "the rest": 5}, "states_at_the_fermi_level_per_eV_per_atom_of_its_element": {"Tl 6s": 0.16, "Tl 6p": 0.19, "Ag 4d": 0.1, "Te 5s": 0.018, "Te 5p": 0.56}}, "structure": {"cell": {"a": 4.258, "b": 8.433, "c": 15.204}, "sites": [["Tl", "2a", 0, 0, 0], ["Ag", "2d", 0.5, 0, 0.5], ["Ag", "8l", 0, 0.277, 0.3176], ["Te", "4h", 0, 0.2106, 0.5], ["Te", "4i", 0, 0, 0.2175]], "relaxed_in": "r²SCAN+rVV10", "starting_structure": "a calculated one from the Alexandria database"}, "ground_state": {"method": "r²SCAN+rVV10", "program": "our DFT code", "energy_above_hull_meV_per_atom": 81, "magnetic_order": "none"}, "notes_on_the_results": {"notes": ["Part of Tl 6p lies far down, among the s bands, which pull its lower mark down to −11.6 eV, and can pull its centre too, which comes out at −4.67 eV, so neither is given as a value.", "Within 1.5 eV of the Fermi level the density of states, per eV and atom and averaged over about 0.1 eV, is highest (0.70) at the lower end of that range. Within 1.5 eV of the Fermi level it is lowest (0.017) at +1.30 eV."]}, "run_times": {"this_property": ["Our DFT code, r²SCAN+rVV10 single point with density of states (10 atoms, 9×9×9 k-mesh, 16×16×16 k-mesh for the density of states): 79 s on 16 vCPUs (Intel Xeon)."]}}